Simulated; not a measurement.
{"formula": "FeSb2O4", "space_group": "P4_2/mbc", "property": "relaxed structure and ground state", "method": {"name": "BLYP", "program": "dft", "in_general": "The crystal is relaxed with density functional theory in a plane-wave PAW code, using BLYP, a GGA functional, with spin. DFT starts from a learned potential's guess (PET-MAD or PET-OMat) where that lies near the starting structure, and from the starting structure too where the guess goes far. A few collinear magnetic orders are tried wherever a moment survives, and the relaxation keeps the starting symmetry unless such an order lowers it. All this is at 0 K, for perfectly ordered crystals, without zero-point energy, spin–orbit coupling, a Hubbard U or long-range dispersion forces.", "caveats": ["The ground state's runs didn't search the filling of the open d or f shell, so a state of lower energy, perhaps with a gap, may have been missed."]}, "structure": {"cell": {"a": 8.917, "c": 6.075}, "sites": [["Fe", "4d", 0, 0.5, 0.25], ["Sb", "8h", 0.1675, 0.1785, 0], ["O", "8g", 0.1783, 0.6783, 0.25], ["O", "8h", 0.1333, 0.3977, 0]], "relaxed_in": "BLYP", "starting_structure": "a measured one from the Crystallography Open Database", "before_relaxation": {"space_group": "P4_2/mbc", "cell": {"a": 8.59, "c": 5.913}, "sites": [["Fe", "4d", 0, 0.5, 0.25], ["Sb", "8h", 0.1659, 0.1764, 0], ["O", "8g", 0.1794, 0.6794, 0.25], ["O", "8h", 0.1412, 0.3982, 0]]}}, "values": {"volume_Å3_per_atom": 17.25, "density_g_per_cm3": 5.0, "formation_energy_eV_per_atom": -1.222, "band_gap_eV": 0.0, "magnetic_order": "antiferromagnetic", "net_spin_moment_μB_per_formula_unit": 0.0, "largest_atomic_spin_moment_μB": 3.37}, "measured": ["Measured at an unlisted temperature: a = 8.590 Å and c = 5.913 Å (Tschermaks Mineralogische und Petrographische Mitteilungen 22, 236, 1975; COD 9009583). The relaxed volume is 10.7% larger. In the measured cell, the relaxed fractional coordinates put every atom within 0.07 Å of its measured place."], "notes_on_the_results": {"notes": ["Relaxed FeSb₂O₄: space group P4_2/mbc, 28 atoms in the primitive cell, 17.25 Å³ per atom, 5.00 g/cm³", "Neighbours: Fe has 6 O (4 at 2.13 and 2 at 2.25 Å) [FeO₆ octahedron, angles 85 to 95°]. Sb has 3 O (1 at 1.98 and 2 at 2.05 Å) [SbO₃ trigonal pyramid]. O1 has 2 Sb at 2.05 Å and 1 Fe at 2.25 Å. O2 has 1 Sb at 1.98 Å and 2 Fe at 2.13 Å. The shortest Fe–Fe distance is 3.04 Å, Fe–Sb 3.57 Å and Sb–Sb 3.61 Å.", "Formation energy: −1.222 eV per atom, from ferromagnetic bcc Fe (space group Im-3m), rhombohedral Sb (space group R-3m) and O₂ molecules.", "Magnetism: antiferromagnetic, with no net moment. Spins are parallel out to 6.08 Å, and opposed in all of the Fe–Fe pairs at 6.31 Å and in all at 7.00 Å. The spins form alternating (100) layers, 4.5 Å apart. The moments within atomic spheres, whose radii are about 0.4 of each atom's shortest bond and so grow with it, are Fe ±3.37, O2 ±0.09 μB.", "This is the lowest state found from 11 collinear starts. On the structure relaxed from parallel spins, rougher runs with fewer k-points give the states these energies in meV per Fe, by the share of Fe–Fe pairs that are opposed: this order (none at 3.04 Å and all at 6.31 Å), −11.5; none at 3.04 Å and half at 6.31 Å, −4.7; parallel, 0; half at 3.04 Å and half at 6.31 Å, +21; all at 3.04 Å and none at 6.31 Å, +43. With the full k-points, and relaxed only where that promised a gain, this state lies 12.2 meV per Fe below parallel spins. Relaxing this order promised next to no gain, so its structure is the one to which the parallel start relaxed. The list leaves out further states, from +47 up.", "Band gap (BLYP): none, or under 0.05 eV, as the valence and conduction bands touch or nearly do. They are at most 0.01 eV apart, and the search goes no further. The density of states at the Fermi level, averaged over about 0.1 eV, is 0.46 per eV per atom."]}, "run_times": {"this_calculation": ["The learned potential PET-OMat, first guess at the structure, which DFT may not use (28 atoms): 13 s on 4 vCPUs (AMD EPYC).", "BLYP single point, 10 runs (28 atoms): from 12 s (54 k-points, light settings) to 53 s (54 k-points, spin-polarised, light settings) on 4 vCPUs (AMD EPYC), summing to 4.3 min.", "BLYP single point, 9 runs (spin-polarised): from 14 s (56 atoms, 24 k-points, light settings) to 44 s (56 atoms, 100 k-points) on 16 vCPUs, summing to 4.0 min.", "BLYP relaxation, 2 runs (spin-polarised, 8 steps): 1.8 min (28 atoms, 90 k-points) and 1.8 min (56 atoms, 36 k-points) on 16 vCPUs (AMD EPYC).", "BLYP single point with band energies (28 atoms, 200 k-points, bands at 92 k-points, spin-polarised): 80 s on 16 vCPUs (Intel Xeon).", "Together these used 2.7 vCPU-hours."]}}